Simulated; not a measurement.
{"formula": "YAlB4", "space_group": "Cmmm", "property": "orbital make-up of the electronic states", "method": {"name": "r²SCAN, with Löwdin's projections of the states", "program": "our DFT code", "known_error": "In our tests on 61 crystals, our DFT code and VASP agreed within 0.05 eV on a centre and 1 point on a share nine times in ten, but another choice of orbitals often changes a share by 10 to 60% of itself, and typically moves a centre by 0.1 eV, or by 0.3 for an early metal's d and 0.7 for a metal's p."}, "notes": ["Our DFT code projects the states on free atoms' orbitals, made orthogonal by Löwdin's method, and our own script averages over energy, so counts and shares are approximate.", "A shell's centre is the mean energy of the middle 80% of its filled states, over all its element's atoms, and its marks are the means around their 10% and 90% points. Its count includes its share of the bonds, so a formally empty shell has one too.", "Energies are from the Fermi level, and states are counted down to −17 eV. A shell may have gaps between its marks, so its centre is a mean and needn't be a level. Weight in a distant band can pull a mark far out, and the centre too.", "Densities of states are of both spins, and are converged to about 5%, except beside narrow peaks and in dips. Those at the Fermi level are averaged over about 0.1 eV, so beside a steep edge they take in its tail.", "The rest of the states lies in shells that aren't named, such as most elements' outer s, or in no orbital, as between the atoms. Most metals' empty p shells aren't projected on, so their neighbours' counts and shares take in part of that weight.", "The d shell of Y is wide enough to take in part of the neighbours' states, so its weight in the filled states and at the Fermi level can be too high."], "values": {"filled_shells": {"Y 4d": {"electrons_per_atom": 2.1, "centre_eV": -4.28, "lower_mark_eV": -9.8, "upper_mark_eV": -0.8}, "Al 3p": {"electrons_per_atom": 1.5, "centre_eV": -6.74, "lower_mark_eV": -12.8, "upper_mark_eV": -2.4}, "B 2p": {"electrons_per_atom": 2.6, "centre_eV": -4.81, "lower_mark_eV": -9.8, "upper_mark_eV": -1.8}}, "states_at_the_fermi_level_per_eV_per_atom": 0.12, "mean_states_per_eV_per_atom_in_ranges_from_the_fermi_level": {"−1.5 to 0 eV": 0.13, "−0.3 to 0 eV": 0.1, "0 to 0.3 eV": 0.13, "0 to 1.5 eV": 0.17}, "shares_at_the_fermi_level_percent": {"B 2p": 43, "Y 4d": 39, "Al 3p": 6, "the rest": 12}, "states_at_the_fermi_level_per_eV_per_atom_of_its_element": {"Y 4d": 0.27, "Al 3p": 0.041, "B 2p": 0.075}}, "structure": {"cell": {"a": 7.338, "b": 9.367, "c": 3.561}, "sites": [["Y", "4i", 0, 0.1996, 0], ["Al", "4g", 0.3203, 0, 0], ["B", "4h", 0.1221, 0, 0.5], ["B", "4j", 0, 0.4083, 0.5], ["B", "8q", 0.2221, 0.3407, 0.5]], "relaxed_in": "r²SCAN", "starting_structure": "a calculated one, made by putting other elements into a structure from the Materials Project or the Crystallography Open Database and relaxing it with the learned potential PET-OMat"}, "ground_state": {"method": "r²SCAN", "program": "our DFT code", "energy_above_hull_meV_per_atom": 15, "magnetic_order": "none"}, "notes_on_the_results": {"notes": ["Within 1.5 eV of the Fermi level the density of states, per eV and atom and averaged over about 0.1 eV, is highest (0.24) at +1.15 eV. Within 1.5 eV of the Fermi level it is lowest (0.096) at −0.10 eV."]}, "run_times": {"this_property": ["Our DFT code, r²SCAN single point with density of states (12 atoms, 360 k-points, 2,592-point k-mesh for the density of states): 15 s on 16 vCPUs (AMD EPYC)."]}}